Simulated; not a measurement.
{"material": "monolayer α-In₂Se₃ (tetrahedral In down) on Ti₃C₂Cl₂", "family": "contacts to monolayer semiconductors", "design": {"channel": "tetra-down-In2Se3", "contact": "Ti3C2Cl2", "face": null}, "system": "monolayer α-In₂Se₃ (tetrahedral In down) on Ti₃C₂Cl₂", "channel": "α-In₂Se₃ (tetrahedral In down)", "contact": "Ti₃C₂Cl₂", "contact_structure": "chlorine-ended MXene", "contact_face": "(0001)", "method": "One unstrained sheet on a slab of the contact, relaxed in r²SCAN+rVV10 by our DFT code, with 0.1 eV of Gaussian smearing, from a structure that the learned potential PET-MAD had chosen and relaxed. The free sheet's HSE06 band edges, with spin–orbit shifts from r²SCAN in VASP, are placed by the electrostatic potential at the sheet's innermost atoms. The values are the cells' weighted mean.", "check_against_measurements": {"summary": "Against published spectra of 18 monolayers on clean conductors (such as those of Bruix et al.), hole barriers were 0.20 eV off (root mean square, and 0.64 at worst), and the change from one channel to another 0.13 eV off, while three monolayer transistors' electron barriers (Xing et al. and Liu et al.) were 0.16 to 0.63 eV under the calculated ones. The change from one contact to another is much less sure: in those spectra it was 0.23 eV off, no better than predicting no change (0.20), and in devices, mostly of thicker flakes that were calculated as one sheet, it was 0.34 eV off against 0.42, a gain that rests on one laboratory's series, with only 5 of 14 large calculated changes measured at half their size or more. One more measured contact gave no result, as its relaxation didn't settle. A later comparison, with one spectrum each of MoSSe, WSSe, PtTe₂, phosphorene, arsenene and PbI₂ (such as that of Sakano et al.), was worse: their hole barriers were 0.38 eV off (0.73 for phosphorene), and a change of channel 0.41 eV, against 0.73 for predicting none. Beyond those, only the dichalcogenides of Mo and W, PtSe₂, InSe and GaSe were compared. The other properties, the metallic compounds and most of the other contacts weren't.", "properties": {"electron barrier": {"bar": "missed, with an error of 0.23 eV in a change of contact in spectra, against 0.20 for predicting no change, though it met the bar in devices and, over all the spectra, for a change of channel", "least_change_taken_as_resolved": "0.45 eV"}, "hole barrier": {"bar": "missed, with an error of 0.23 eV in a change of contact in spectra, against 0.20 for predicting no change, though it met the bar in devices and, over all the spectra, for a change of channel", "least_change_taken_as_resolved": "0.45 eV"}}, "failed": {"a barrier's change between two contacts, against spectra": "an error in a change of 0.23 eV, against a bar of 0.40 and 0.20 for predicting no change, though it beat that against devices"}}, "limits": "This is an ideal, clean and static contact to an undoped sheet, unlike a metal that is evaporated straight onto one. The free sheet's edges are moved rigidly, which leaves out the contact's screening of the gap and the mixing of their states. Barriers read from transistors can be far lower. Only pure Fe, Co and Ni have spin, and no charge density wave is looked for, though a contact's free top layer can relax into one. The sheet can shift one thin slab's work function by up to about 0.3 eV.", "notes": ["its edges are moved with the potential at its middle, so once carriers enter a band that lies on one side, the barriers can be off by about 0.3 eV"], "definitions": "The electron barrier is the sheet's conduction edge less the Fermi level, and the hole barrier the Fermi level less its valence edge. The spacing is between the two facing planes of atoms. The work of separation parts the two without letting either relax.", "free_sheet": {"structure": "α", "lattice_A": [4.028, 4.028], "ionisation_energy_eV": 5.498, "electron_affinity_eV": 3.96}, "values": {"electron_barrier_eV": 0.382, "hole_barrier_eV": 1.156, "work_function_of_slab_underside_eV": 4.272, "vacuum_level_change_on_adding_sheet_eV": 1.437, "rigid_work_of_separation_J_per_m2": 0.233, "spacing_between_outer_planes_A": 3.425}, "cells": [{"contact_thickness": "1 layer", "contact_strains": [-0.0405, -0.0405], "area_A2": 56.2, "weight": 1, "values": {"electron_barrier_eV": 0.382, "hole_barrier_eV": 1.156, "work_function_of_slab_underside_eV": 4.272, "vacuum_level_change_on_adding_sheet_eV": 1.437, "rigid_work_of_separation_J_per_m2": 0.233, "spacing_between_outer_planes_A": 3.425}, "largest_force_eV_per_A": 0.005, "structure_from_learned_potential": {"cell_A": [[8.056, 0.0, 0.0], [-4.028, 6.976, 0.0], [0.0, 0.0, 32.375]], "symbols": ["Se", "In", "Se", "In", "Se", "Se", "In", "Se", "In", "Se", "Se", "In", "Se", "In", "Se", "Se", "In", "Se", "In", "Se", "Cl", "Cl", "Cl", "Cl", "Cl", "Cl", "Cl", "Ti", "Ti", "Ti", "Ti", "Ti", "Ti", "Ti", "C", "C", "C", "C", "C", "C", "C", "Ti", "Ti", "Ti", "Ti", "Ti", "Ti", "Ti", "C", "C", "C", "C", "C", "C", "C", "Ti", "Ti", "Ti", "Ti", "Ti", "Ti", "Ti", "Cl", "Cl", "Cl", "Cl", "Cl", "Cl", "Cl"], "positions_A": [[0.691, 2.951, 18.659], [0.686, 5.284, 19.873], [0.693, 5.285, 22.38], [2.708, 4.115, 24.068], [0.694, 2.951, 25.372], [-1.323, 6.444, 18.631], [-1.319, 8.762, 19.874], [-1.316, 8.771, 22.381], [0.693, 7.602, 24.07], [-1.321, 6.438, 25.375], [4.716, 2.953, 18.631], [4.715, 5.279, 19.86], [4.722, 5.284, 22.37], [6.734, 4.114, 24.068], [4.722, 2.952, 25.375], [2.698, 6.442, 18.631], [2.694, 8.763, 19.871], [2.706, 8.77, 22.378], [4.721, 7.601, 24.068], [2.709, 6.439, 25.375], [0.005, 0.001, 15.242], [2.878, 1.001, 15.245], [0.574, 2.989, 15.217], [-1.728, 4.978, 15.246], [5.759, 1.988, 15.243], [3.449, 3.988, 15.246], [1.146, 5.977, 15.245], [2.878, 5.649, 13.507], [-2.3, 6.646, 13.507], [-0.575, 1.66, 13.501], [5.18, 3.655, 13.507], [4.604, 0.665, 13.506], [2.305, 2.659, 13.502], [-0.001, 4.654, 13.502], [6.329, 0.33, 12.424], [1.153, 1.327, 12.423], [-1.151, 3.321, 12.424], [4.604, 5.315, 12.427], [4.031, 2.324, 12.425], [1.728, 4.319, 12.424], [-0.575, 6.313, 12.424], [0.0, 0.001, 11.119], [2.878, 0.998, 11.119], [0.575, 2.992, 11.119], [-1.727, 4.985, 11.119], [5.754, 1.995, 11.119], [3.453, 3.989, 11.119], [1.15, 5.982, 11.119], [2.877, 5.648, 9.819], [-2.302, 6.644, 9.819], [-0.575, 1.661, 9.819], [5.179, 3.654, 9.819], [4.603, 0.664, 9.819], [2.302, 2.658, 9.819], [0.0, 4.651, 9.819], [6.33, 0.332, 8.733], [1.151, 1.329, 8.733], [-1.151, 3.322, 8.733], [4.603, 5.315, 8.733], [4.028, 2.326, 8.733], [1.726, 4.319, 8.733], [-0.575, 6.312, 8.733], [0.0, 0.0, 7.0], [2.877, 0.997, 7.0], [0.575, 2.99, 7.0], [-1.726, 4.983, 7.0], [5.754, 1.993, 7.0], [3.452, 3.986, 7.0], [1.151, 5.98, 7.0]]}, "structure_after_dft": {"cell_A": [[8.056, 0.0, 0.0], [-4.028, 6.976, 0.0], [0.0, 0.0, 32.375]], "symbols": ["Se", "In", "Se", "In", "Se", "Se", "In", "Se", "In", "Se", "Se", "In", "Se", "In", "Se", "Se", "In", "Se", "In", "Se", "Cl", "Cl", "Cl", "Cl", "Cl", "Cl", "Cl", "Ti", "Ti", "Ti", "Ti", "Ti", "Ti", "Ti", "C", "C", "C", "C", "C", "C", "C", "Ti", "Ti", "Ti", "Ti", "Ti", "Ti", "Ti", "C", "C", "C", "C", "C", "C", "C", "Ti", "Ti", "Ti", "Ti", "Ti", "Ti", "Ti", "Cl", "Cl", "Cl", "Cl", "Cl", "Cl", "Cl"], "positions_A": [[0.694, 2.953, 18.645], [0.691, 5.284, 19.869], [0.692, 5.282, 22.376], [2.707, 4.117, 24.055], [0.693, 2.954, 25.366], [-1.32, 6.444, 18.62], [-1.314, 8.766, 19.869], [-1.318, 8.767, 22.376], [0.693, 7.606, 24.06], [-1.323, 6.442, 25.369], [4.721, 2.956, 18.619], [4.719, 5.282, 19.86], [4.72, 5.28, 22.368], [6.735, 4.118, 24.054], [4.721, 2.957, 25.369], [2.702, 6.442, 18.619], [2.701, 8.765, 19.867], [2.704, 8.766, 22.374], [4.72, 7.604, 24.054], [2.708, 6.442, 25.369], [0.005, 0.002, 15.203], [2.878, 1.002, 15.205], [0.574, 2.99, 15.178], [-1.727, 4.979, 15.205], [5.758, 1.99, 15.202], [3.45, 3.989, 15.207], [1.147, 5.978, 15.206], [2.877, 5.648, 13.469], [-2.301, 6.645, 13.468], [-0.575, 1.66, 13.463], [5.179, 3.654, 13.468], [4.604, 0.665, 13.468], [2.303, 2.658, 13.464], [-0.0, 4.652, 13.464], [6.329, 0.331, 12.401], [1.152, 1.329, 12.4], [-1.152, 3.322, 12.4], [4.603, 5.316, 12.404], [4.03, 2.325, 12.402], [1.727, 4.32, 12.401], [-0.576, 6.314, 12.401], [0.0, -0.0, 11.116], [2.878, 0.997, 11.116], [0.576, 2.99, 11.115], [-1.726, 4.984, 11.117], [5.754, 1.993, 11.116], [3.453, 3.987, 11.117], [1.151, 5.98, 11.117], [2.877, 5.648, 9.831], [-2.302, 6.644, 9.831], [-0.575, 1.661, 9.831], [5.179, 3.654, 9.831], [4.603, 0.664, 9.831], [2.302, 2.658, 9.831], [0.0, 4.651, 9.831], [6.33, 0.332, 8.766], [1.151, 1.329, 8.766], [-1.151, 3.322, 8.766], [4.603, 5.315, 8.766], [4.028, 2.326, 8.766], [1.726, 4.319, 8.766], [-0.575, 6.312, 8.766], [0.0, 0.0, 7.031], [2.877, 0.997, 7.031], [0.575, 2.99, 7.031], [-1.726, 4.983, 7.031], [5.754, 1.993, 7.031], [3.452, 3.986, 7.031], [1.151, 5.98, 7.031]]}}], "notes_on_the_results": {"notes": ["the sheet is polar, so its ionisation energy and affinity are those of the side that faces the contact; on the free sheet's far side the vacuum level differs from that side's by +1.36 eV, in r²SCAN"]}, "run_times": ["starting structure from the learned potential PET-MAD (69 atoms): 32 s on 16 vCPUs (AMD EPYC).", "r²SCAN+rVV10 relaxation in our DFT code (69 atoms): 209 s on 16 vCPUs (AMD EPYC).", "r²SCAN+rVV10 single point in our DFT code (69 atoms): 89 s on 60 vCPUs (AMD EPYC).", "r²SCAN+rVV10 single points on the whole and its two parts in our DFT code (69 atoms): 225 s on 16 vCPUs (Intel Xeon)."]}